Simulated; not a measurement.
{"material": "amorphous Sn₆₅In₃₅ oxide", "family": "amorphous oxide semiconductors", "design": {"base": "In", "second": "Sn", "second_percent": 65, "third": null, "third_percent": 0, "fourth": null, "fourth_percent": 0}, "nominal_atomic_percent": {"In": 12.39, "O": 64.6, "Sn": 23.01}, "method": "One cell of this glass, which learned potentials quenched from the melt and DFT then relaxed. One cell's values scatter about the glass's. Springs kept the hot anions from pairing. So fast a quench leaves more disorder than a real glass has, and the composition may really crystallise or unmix. VASP then calculated the cells in r²SCAN+rVV10 at one k-point, without spin. A cell counts as relaxed if no force is over 0.15 eV/Å. A learned potential proposes how the ions follow a strain or a field, and directions in which it slides are pinned. That can leave one cell's modulus a fifth too high. The moduli are Voigt's averages, an upper bound. Neighbours are counted within 1.32 times the cation's usual distance to its three nearest anions, and their means are over the cations. The mean bond length averages each kind of bond's median. The formation energy is from the elements' crystals and molecules, whose runs had their own cutoff and k-meshes, with no correction. The electrons' responses are plain r²SCAN's. ε∞ is from our DFT code, by perturbation theory on a 3×3×3 mesh, with the cells as VASP had relaxed them. The ions' part of κ is VASP's, with Born charges from a finite field at one k-point. The spectrum is VASP's, of independent electrons on a 3×3×3 mesh, with the empty bands raised by HSE06's shift. Tauc's line is fitted where α is 30,000 to 200,000 per cm, and no gap is given where it ends well below the cells' lowest transitions. The index is at 633 nm, from our DFT code's ε∞, with that spectrum's dispersion.", "check_against_measurements": {"summary": "Against measurements on dense films and bulk glasses of oxides and oxynitrides, this method's mean error, and its root-mean-square error in a change, were: density 1% low and 5% (45 cases); Young's modulus 18% low and 21% (29 cases); index 1% high and 3% (34 cases); dielectric constant κ 3% low and 37% (76 cases); Tauc gap 13% low and 23% (31 cases, and 1 with no value). Over amorphous materials of all sorts, they were 1% high and 2% for 50 bond lengths, and 1% high and 13% for 53 coordination numbers. No formation energy or thermal conductivity was compared. Those cases had ε∞ from VASP's finite field at one k-point, so the index and κ with our DFT code's ε∞ haven't been compared with measurements.", "properties": {"density": {"bar": "met", "least_change_taken_as_resolved": "12%"}, "Young's modulus": {"bar": "missed, with an error in a change of 21% (23% among films), against a bar of 11% and 64% for predicting no change", "least_change_taken_as_resolved": "26%"}, "refractive index": {"bar": "missed, with an error in a change of 4.1% among films, against a bar of 3.5% and 19% for predicting no change", "least_change_taken_as_resolved": "7%"}, "dielectric constant κ": {"bar": "missed, with an error in a change of 37% (45% among films), against a bar of 15% and 90% for predicting no change", "least_change_taken_as_resolved": "57%"}, "mean bond length": {"bar": "missed, with an error in a change of 2.7% among films, against a bar of 2% and 22% for predicting no change", "least_change_taken_as_resolved": "4%"}, "mean coordination number": {"bar": "missed, with an error in a change of 13% (15% among films), against a bar of 10% and 69% for predicting no change", "least_change_taken_as_resolved": "17%"}}}, "atoms_in_the_cell": {"In": 12, "O": 62, "Sn": 22}, "density_g_per_cm3": 6.566, "youngs_modulus_gpa": 108.863, "mean_coordination": 5.676, "mean_bond_length_angstrom": 2.099, "formation_energy_ev_per_atom": -1.74, "static_dielectric_constant": 15.305, "refractive_index": 2.147, "bulk_modulus_gpa": 93.63, "shear_modulus_gpa": 41.671, "electronic_dielectric_constant": 4.348, "hse06_gap_between_levels_at_gamma_ev": 1.848, "failures": [], "structure_from_the_learned_potential": {"cubic_cell_side_angstrom": 10.823, "positions_angstrom": {"In": [[2.478, 0.211, 8.798], [4.268, 5.683, 6.342], [8.332, 4.743, 2.716], [8.496, 1.887, 4.596], [9.644, 6.995, 8.459], [0.803, 2.165, 3.716], [3.421, 6.258, 0.12], [2.432, 9.736, 1.344], [0.029, 6.578, 0.804], [2.758, 2.761, 6.23], [7.596, 0.868, 9.038], [5.409, 2.499, 4.07]], "O": [[5.633, 8.678, 2.445], [2.373, 5.739, 7.496], [10.018, 3.267, 2.632], [8.396, 7.672, 6.93], [9.14, 6.636, 1.956], [3.275, 0.202, 6.829], [1.501, 6.517, 10.123], [8.821, 10.015, 8.653], [10.492, 5.279, 7.681], [6.138, 2.309, 9.588], [4.382, 10.203, 8.971], [3.649, 0.612, 0.97], [8.948, 2.472, 8.447], [3.853, 8.285, 0.341], [8.183, 5.537, 9.019], [8.341, 1.988, 0.122], [6.616, 7.487, 10.772], [9.756, 7.925, 10.304], [1.746, 9.024, 5.433], [0.333, 8.411, 8.024], [9.942, 10.577, 0.657], [3.579, 1.68, 4.586], [0.629, 8.518, 1.798], [4.611, 3.129, 0.707], [3.234, 1.945, 9.528], [0.422, 0.418, 8.457], [9.269, 0.508, 6.137], [0.504, 6.768, 5.577], [4.178, 4.229, 4.655], [6.544, 10.603, 10.687], [6.725, 0.881, 4.893], [6.046, 8.288, 8.405], [7.961, 9.461, 2.326], [10.178, 8.705, 4.153], [7.395, 8.931, 4.993], [2.886, 8.674, 3.091], [4.259, 3.682, 7.352], [2.227, 3.191, 2.456], [5.347, 7.177, 5.192], [1.221, 3.076, 7.763], [6.357, 5.709, 6.907], [9.689, 0.822, 3.117], [6.83, 6.376, 3.254], [10.494, 4.581, 10.372], [2.904, 6.563, 4.628], [4.651, 9.813, 4.903], [1.373, 4.029, 4.882], [7.251, 3.388, 3.883], [3.917, 5.923, 2.152], [4.932, 5.472, 9.589], [0.803, 1.867, 0.322], [6.607, 10.629, 7.338], [7.642, 4.543, 0.77], [1.167, 1.33, 5.642], [9.843, 3.05, 5.722], [2.702, 4.253, 10.287], [5.979, 1.027, 2.506], [1.586, 0.206, 3.101], [1.065, 6.025, 2.694], [3.719, 7.968, 7.246], [1.656, 9.783, 10.245], [8.864, 5.562, 4.795]], "Sn": [[2.633, 4.891, 3.439], [2.644, 2.424, 0.648], [6.36, 10.157, 3.676], [2.679, 10.688, 4.837], [9.946, 9.706, 2.513], [10.52, 1.776, 7.202], [5.559, 1.36, 0.613], [1.788, 7.636, 6.928], [10.572, 9.694, 9.685], [10.539, 4.95, 5.704], [7.331, 6.796, 5.311], [7.408, 7.597, 1.765], [8.277, 9.69, 6.673], [1.108, 7.766, 3.84], [4.503, 3.484, 9.325], [9.916, 1.739, 1.251], [4.832, 9.655, 7.037], [1.203, 4.762, 8.964], [6.476, 6.415, 8.789], [5.396, 9.038, 10.196], [8.631, 3.844, 10.045], [4.423, 7.436, 3.462]]}}, "structure_relaxed_by_dft": {"cubic_cell_side_angstrom": 10.8, "positions_angstrom": {"In": [[2.466, 0.218, 8.771], [4.259, 5.631, 6.331], [8.293, 4.728, 2.693], [8.44, 1.885, 4.612], [9.632, 6.951, 8.463], [0.786, 2.177, 3.71], [3.408, 6.236, 0.123], [2.433, 9.708, 1.339], [0.027, 6.551, 0.821], [2.78, 2.655, 6.236], [7.577, 0.858, 8.996], [5.374, 2.497, 4.019]], "O": [[5.619, 8.688, 2.429], [2.385, 5.728, 7.504], [10.019, 3.307, 2.578], [8.374, 7.63, 6.93], [9.113, 6.607, 1.969], [3.276, 0.271, 6.79], [1.483, 6.486, 10.101], [8.802, 9.977, 8.646], [10.474, 5.24, 7.661], [6.174, 2.362, 9.548], [4.38, 10.211, 8.946], [3.685, 0.602, 0.999], [8.936, 2.451, 8.428], [3.84, 8.261, 0.337], [8.154, 5.503, 8.982], [8.292, 1.97, 0.148], [6.605, 7.484, 10.748], [9.721, 7.898, 10.306], [1.722, 9.014, 5.44], [0.324, 8.383, 8.015], [9.944, 10.575, 0.66], [3.529, 1.66, 4.487], [0.626, 8.491, 1.803], [4.631, 3.128, 0.729], [3.266, 1.926, 9.519], [0.414, 0.404, 8.431], [9.235, 0.499, 6.12], [0.498, 6.754, 5.574], [4.19, 4.205, 4.629], [6.543, 10.583, 10.646], [6.65, 0.907, 4.907], [6.029, 8.284, 8.374], [7.975, 9.454, 2.345], [10.15, 8.714, 4.167], [7.375, 8.916, 4.995], [2.889, 8.683, 3.115], [4.257, 3.641, 7.327], [2.214, 3.193, 2.435], [5.328, 7.173, 5.219], [1.234, 3.039, 7.75], [6.352, 5.659, 6.894], [9.638, 0.87, 3.115], [6.78, 6.387, 3.246], [10.447, 4.546, 10.347], [2.908, 6.545, 4.637], [4.638, 9.793, 4.885], [1.38, 4.01, 4.884], [7.222, 3.382, 3.854], [3.904, 5.921, 2.155], [4.917, 5.47, 9.55], [0.827, 1.864, 0.298], [6.611, 10.612, 7.313], [7.583, 4.542, 0.75], [1.141, 1.299, 5.615], [9.813, 3.04, 5.701], [2.707, 4.23, 10.272], [6.016, 1.03, 2.493], [1.509, 0.184, 3.059], [1.062, 6.009, 2.707], [3.696, 8.005, 7.252], [1.66, 9.755, 10.222], [8.832, 5.546, 4.783]], "Sn": [[2.63, 4.877, 3.441], [2.67, 2.399, 0.657], [6.359, 10.147, 3.672], [2.661, 10.641, 4.783], [9.968, 9.738, 2.531], [10.497, 1.76, 7.177], [5.603, 1.38, 0.609], [1.789, 7.618, 6.926], [10.549, 9.662, 9.674], [10.515, 4.935, 5.682], [7.308, 6.775, 5.31], [7.404, 7.606, 1.763], [8.283, 9.646, 6.671], [1.096, 7.753, 3.846], [4.509, 3.481, 9.3], [9.911, 1.763, 1.227], [4.827, 9.667, 7.01], [1.199, 4.721, 8.95], [6.467, 6.417, 8.762], [5.377, 9.031, 10.171], [8.573, 3.819, 10.014], [4.43, 7.427, 3.466]]}}, "run_times": ["r²SCAN response to a field in our DFT code, 4 runs (96 to 99 atoms): 30 to 32 s each on one H100."]}